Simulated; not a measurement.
{"formula": "C14H26N4O10", "space_group": "P-1", "property": "orbital make-up of the electronic states", "method": {"name": "r²SCAN+rVV10, with Löwdin's projections of the states", "program": "our DFT code", "known_error": "In our tests on 61 crystals, our DFT code and VASP agreed within 0.05 eV on a centre and 1 point on a share nine times in ten, but another choice of orbitals often changes a share by 10 to 60% of itself, and typically moves a centre by 0.1 eV, or by 0.3 for an early metal's d and 0.7 for a metal's p."}, "notes": ["Our DFT code projects the states on free atoms' orbitals, made orthogonal by Löwdin's method, and our own script averages over energy, so counts and shares are approximate.", "A shell's centre is the mean energy of the middle 80% of its filled states, over all its element's atoms, and its marks are the means around their 10% and 90% points. Its count includes its share of the bonds, so a formally empty shell has one too.", "What a shell has below the lowest energy that is counted, as in the 2s bands of N, O and F, is left out, so its count can be short.", "Energies are from the valence-band top, and states are counted down to −12 eV. A shell may have gaps between its marks, so its centre is a mean and needn't be a level. Weight in a distant band can pull a mark far out, and the centre too.", "The shares of the highest filled and the lowest empty state are means over any states that are degenerate with them. Those within 0.3 eV can differ, since a flatter band nearby can outweigh that state.", "The rest of the states lies in shells that aren't named, such as most elements' outer s, or in no orbital, as between the atoms.", "The remaining notes are on the crystal's structure and ground state.", "In a crystal of molecules, the gap in r²SCAN+rVV10 was typically 35 to 45% narrower than by G₀W₀ in our tests."], "structure": {"cell": {"a": 6.405, "b": 8.132, "c": 9.772, "alpha": 112.59, "beta": 105.62, "gamma": 96.16}, "sites": [["C", "2i", 0.0664, 0.3767, 0.2944], ["C", "2i", 0.083, 0.0654, 0.664], ["C", "2i", 0.1038, 0.8872, 0.4083], ["C", "2i", 0.1173, 0.5981, 0.8252], ["C", "2i", 0.1642, 0.1472, 0.8411], ["C", "2i", 0.1883, 0.9502, 0.5713], ["C", "2i", 0.3824, 0.8872, 0.6449], ["H", "2i", -0.0006, 0.28, 0.3332], ["H", "2i", 0.0501, 0.5179, 0.8777], ["H", "2i", 0.1465, 0.5088, 0.3962], ["H", "2i", 0.1868, 0.7999, 0.3368], ["H", "2i", 0.1764, 0.2008, 0.1199], ["H", "2i", 0.1738, 0.8442, 0.0257], ["H", "2i", 0.2261, 0.5254, 0.7681], ["H", "2i", 0.3106, 0.8589, 0.9042], ["H", "2i", 0.3354, 0.4155, 0.2233], ["H", "2i", 0.3449, 0.2648, 0.307], ["H", "2i", 0.4025, 0.7591, 0.0197], ["H", "2i", 0.4631, 0.3341, 0.8018], ["H", "2i", 0.4837, 0.7162, 0.3592], ["O", "2i", 0.0528, 0.0801, 0.9037], ["O", "2i", 0.3273, 0.2851, 0.9152], ["O", "2i", 0.4319, 0.9258, 0.7893], ["O", "2i", 0.4338, 0.6325, 0.2473], ["O", "2i", 0.4827, 0.7945, 0.5587], ["N", "2i", 0.2418, 0.3086, 0.2317], ["N", "2i", 0.2583, 0.7766, 0.9534]], "relaxed_in": "r²SCAN+rVV10", "starting_structure": "a measured one from the Crystallography Open Database"}, "values": {"filled_shells": {"C 2p": {"electrons_per_atom": 2.6, "centre_eV": -5.22, "lower_mark_eV": -9.5, "upper_mark_eV": -1.4}, "H 1s": {"electrons_per_atom": 0.5, "centre_eV": -6.39, "lower_mark_eV": -9.7, "upper_mark_eV": -3.6}, "O 2p": {"electrons_per_atom": 4.8, "centre_eV": -2.85, "lower_mark_eV": -7.1, "upper_mark_eV": -0.5}, "N 2p": {"electrons_per_atom": 4.0, "centre_eV": -7.09, "lower_mark_eV": -9.4, "upper_mark_eV": -3.6}}, "shares_within_0.3_eV_of_the_valence_band_top_percent": {"O 2p": 59, "C 2p": 38, "N 2p": 1, "the rest": 1}, "shares_within_0.3_eV_of_the_conduction_band_bottom_percent": {"C 2p": 73, "O 2p": 22, "H 1s": 1, "the rest": 4}, "shares_of_the_highest_filled_state_percent": {"O 2p": 60, "C 2p": 39, "N 2p": 1, "the rest": 1}, "shares_of_the_lowest_empty_state_percent": {"C 2p": 74, "O 2p": 21, "H 1s": 1, "the rest": 5}}, "ground_state": {"method": "r²SCAN+rVV10", "program": "our DFT code", "energy_above_hull_meV_per_atom": 107, "magnetic_order": "none"}, "run_times": {"this_property": ["Our DFT code, r²SCAN+rVV10 single point with density of states (54 atoms, 60 k-points, 560-point k-mesh for the density of states): 1.8 min on 16 vCPUs (AMD EPYC)."]}}